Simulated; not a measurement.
{"formula": "TlRu(PO4)2", "space_group": "R-3", "property": "Mössbauer parameters", "of": {"nucleus": "99Ru"}, "method": {"name": "r²SCAN", "program": "dft", "known_error": "In our tests its isomer shifts missed 11 measured ones by 0.06 mm/s on average, of a range of 1.9."}, "notes": ["The parameters are for atoms at rest. Velocities are for the γ ray of 89.4 keV. The coupling is eQVzz, for the excited level's tabulated quadrupole moment Q of +231 mb (Stone, IAEA, INDC(NDS)-0833, 2021).", "The hyperfine field rests on the calculated magnetic order, leaves out its orbital and dipolar parts, which can be as large, and isn't given as a value. In our tests on two oxides, with parallel spins, it was 0.9 and 2.9 times the measured one.", "The isomer shift is against Ru metal, from the density at the nucleus by a straight line that is fitted to the measured shifts of 11 sites. Four of those are complex ions, which we calculated in salts of our own choice. We haven't compared this nucleus's calculated couplings with measured ones.", "Spin–orbit coupling is left out, which can move the gradients at and beside Tl. In our tests it moved some heavy elements' by next to nothing, and Bi's in Bi₂Se₃ by over half.", "The gradients are those of the magnetic state, whose order, uneven filling of the orbitals or slight distortion can give a site a gradient or an asymmetry that the structure's symmetry forbids.", "The gradient at Ru depends on how its open d shell is filled, which spin–orbit coupling, left out here, can change. In our tests on four salts of Fe with nearly degenerate d orbitals, the splittings were mostly 1.6 to 3 times too large.", "The remaining notes are on the crystal's structure and ground state.", "The magnetic orders were compared without spin–orbit coupling, which is strong on Ru, and can change which is lowest.", "r²SCAN can choose the wrong magnetic order, or give one to a crystal that really has none."], "caution": "The crystal's structure or ground state is in some doubt; see the notes after the results.", "values": {"sites": {"Ru": {"isomer_shift_mm_per_s": -0.01, "quadrupole_coupling_mm_per_s": -0.11, "Vzz_1e21_V_per_m2": -1.48, "asymmetry": 0.44, "Vzz_axis": "at 50° to its shortest bond (to O)", "contact_hyperfine_field_T": null}}}, "structure": {"cell": {"a": 4.802, "c": 25.649}, "sites": [["Tl", "3a", 0, 0, 0], ["Ru", "3b", 0, 0, 0.5], ["P", "6c", 0, 0, 0.2327], ["O", "6c", 0, 0, 0.2907], ["O", "18f", 0.0154, 0.3824, 0.8773]], "relaxed_in": "r²SCAN", "starting_structure": "a calculated one, made by putting other elements into a structure from the Materials Project or the Crystallography Open Database and relaxing it with the learned potential PET-OMat"}, "ground_state": {"method": "r²SCAN", "program": "dft", "energy_above_hull_meV_per_atom": 26, "magnetic_order": "antiferromagnetic"}, "notes_on_the_results": {"notes": ["At Ru the calculation gives a contact hyperfine field of size 48.7 T.", "By Löwdin's projections, Ru's d orbitals hold 5.85 electrons, and dxy + dx²−y² − (dxz + dyz)/2 − dz² is −0.02, with z along the axis of Vzz. These counts move charge from anions to cations, so they compare only between sites with like neighbours, and to about 0.03 electron. A positive imbalance makes Vzz more positive, but uneven p orbitals, which aren't counted, often outweigh it.", "The remaining notes are on the crystal's structure and ground state.", "A non-collinear magnetic order, of which none was calculated, is likely to be lower.", "Without a U, the gap in r²SCAN of a compound with moments on an open d shell can be several times too narrow."]}, "run_times": {"this_property": ["r²SCAN single point with electric field gradients (24 atoms, 128 k-points, spin-polarised): 45 s on 16 vCPUs (Intel Xeon).", "r²SCAN single point (24 atoms, 128 k-points, spin-polarised): 93 s on 16 vCPUs (Intel Xeon).", "Together these used 37 vCPU-minutes."]}}